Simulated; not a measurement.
{"formula": "BaGe2O2N2", "space_group": "Pbcn", "property": "relaxed structure and formation energy", "method": {"name": "r²SCAN", "program": "dft", "known_error": "On compounds other than oxides and halides in our tests, it missed measured formation enthalpies by 0.06 eV per atom and volumes by 1.6% on average. Its competing phases and elements may have used any of our builds. Put on one zero, their energies agreed within 0.13 meV per atom in nine of ten, but about one magnetic run in fifty ended in another state."}, "notes": ["A learned potential took the relaxation's first steps, and DFT finished it. No distortion of lower symmetry was looked for, except any that an order of spins or orbitals brings, so the crystal may be unstable against one.", "The hull is built from a list of measured and predicted phases of these elements, in the same method. Most of those were relaxed by a learned potential and then loosely by DFT, which in a few left the potential's cell as it was.", "The formation energy is relative to bcc Ba, diamond Ge, O₂ molecules and N₂ molecules.", "Our list of phases has no other structure of this formula, so none was compared.", "The gap in r²SCAN is typically 20 to 30% too narrow, by our tests."], "values": {"formation_energy_eV_per_atom": -1.439, "energy_above_hull_meV_per_atom": 1, "cohesive_energy_eV_per_atom": 5.02, "band_gap_eV": 3.89, "gap_is_direct": false, "least_direct_gap_eV": 3.94, "density_g_per_cm3": 5.54, "volume_Å3_per_atom": 14.66, "magnetic_order": "none", "dimensions_of_bonding": 3, "is_polar": false, "nearest_neighbours_Å": {"Ge–O": 1.73, "Ge–N": 1.84, "Ba–O": 2.8}, "neighbours": {"Ba": "8 O at 2.80 to 3.13 Å and 2 N at 3.25 Å", "Ge": "1 O at 1.73 Å and 3 N (1 at 1.84 and 2 at 1.85 Å) [GeON₃ tetrahedron, angles 106 to 118°]", "O": "1 Ge at 1.73 Å and 4 Ba at 2.80 to 3.13 Å", "N": "3 Ge (1 at 1.84 and 2 at 1.85 Å) and 1 Ba at 3.25 Å"}, "shortest_distances_of_other_pairs_Å": {"Ge–Ge": 3.1, "Ba–Ba": 3.62, "Ba–Ge": 3.71}, "lowest_mixture_of_other_formulas": [{"formula": "Ge3N4", "space_group": "P6_3/m", "share_of_atoms": 0.5, "formation_energy_eV_per_atom": -0.164, "structure_is_from": "the Materials Project"}, {"formula": "Ba2GeO4", "space_group": "P2_1/c", "share_of_atoms": 0.5, "formation_energy_eV_per_atom": -2.717, "structure_is_from": "the Materials Project"}], "energy_above_that_mixture_meV_per_atom": 1}, "structure": {"cell": {"a": 14.937, "b": 5.467, "c": 5.028}, "sites": [["Ba", "4c", 0, 0.2385, 0.25], ["Ge", "8d", 0.1966, 0.3307, 0.691], ["O", "8d", 0.0873, 0.2419, 0.7561], ["N", "8d", 0.2115, 0.3572, 0.3266]], "relaxed_in": "r²SCAN", "before_relaxation": {"source": "a guess, made by putting other elements into another crystal's structure, and relaxing or resizing it with learned potentials", "space_group": "Pbcn", "cell": {"a": 14.895, "b": 5.462, "c": 5.029}, "sites": [["Ba", "4c", 0, 0.237, 0.25], ["Ge", "8d", 0.1965, 0.331, 0.6929], ["O", "8d", 0.0871, 0.2424, 0.7581], ["N", "8d", 0.2112, 0.3564, 0.3282]]}}, "notes_on_the_results": {"notes": ["Through its 8 O and 2 N, Ba shares faces with 4 Ba, edges with 4 Ba and 4 Ge, and corners with 6 Ge. Through its 1 O and 3 N, Ge shares edges with 2 Ba, and corners with 3 Ba and 6 Ge (Ge–N–Ge 114 to 118°).", "The relaxed crystal is itself among the listed phases, one built by analogy with a form of BaSi₂O₂N₂.", "No moments survive from a start with parallel spins.", "The band gap is indirect, from a point near k = (0, 0.13, 0) to Γ. At their nearest, the two edges' k-points lie 0.15 Å⁻¹ apart. The least direct gap lies at Γ. Here k is in the reciprocal axes of the conventional cell."]}, "run_times": {"relaxation_and_ground_state": ["The learned potential PET-MAD, first guess at the structure, which DFT may not use (28 atoms): 14 s on 4 vCPUs (AMD EPYC).", "r²SCAN single point (28 atoms, 24 k-points, spin-polarised): 28 s on 4 vCPUs (AMD EPYC).", "r²SCAN single point (28 atoms, 100 k-points): 14 s on 16 vCPUs (AMD EPYC).", "r²SCAN relaxation (28 atoms, 24 k-points, 5 steps): 13 s on 16 vCPUs (AMD EPYC).", "r²SCAN single point with band energies (28 atoms, 24 k-points, bands at 47 k-points): 18 s on 16 vCPUs (AMD EPYC).", "r²SCAN single point with band energies, 2 runs (28 atoms, 24 k-points): 18 s (bands at 7 k-points) and 20 s (bands at 11 k-points) on 4 vCPUs (AMD EPYC).", "Together these used 17 vCPU-minutes."]}}